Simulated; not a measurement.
{"formula": "La2AgGa2", "space_group": "C2/m", "property": "electric field gradients and quadrupole couplings", "method": {"name": "r²SCAN", "program": "dft", "known_error": "In our tests on 74 crystals, 83 quadrupole couplings of various elements lay typically 10% from the measured ones, and within 25% four times in five, though small ones can be far off."}, "notes": ["The gradients are for atoms at rest. Vzz is the tensor's principal value of largest size. A coupling is the size of eQVzz/h, for the isotope's tabulated quadrupole moment Q (Stone, IAEA, INDC(NDS)-0833, 2021). A site's number counts its element's sites in the structure's order."], "caution": "Some of these results are doubtful; see the notes after them.", "values": {"sites": {"La1": {"Vzz_1e21_V_per_m2": 5.39, "asymmetry": 0.8, "isotope": "139La", "quadrupole_coupling_size_MHz": 26.8, "highest_NQR_line_MHz": 5.36}, "La2": {"Vzz_1e21_V_per_m2": 8.66, "asymmetry": 0.35, "isotope": "139La", "quadrupole_coupling_size_MHz": 43.1, "highest_NQR_line_MHz": 9.13}, "Ag": {"Vzz_1e21_V_per_m2": 8.69, "asymmetry": 0.39}, "Ga1": {"Vzz_1e21_V_per_m2": 3.78, "asymmetry": 0.41, "Vzz_axis": "at 72° to its shortest bond (to Ga)", "isotope": "69Ga", "quadrupole_coupling_size_MHz": 15.6, "highest_NQR_line_MHz": 8.02}, "Ga2": {"Vzz_1e21_V_per_m2": -2.61, "asymmetry": 0.38, "Vzz_axis": "along b", "isotope": "69Ga", "quadrupole_coupling_size_MHz": 10.8, "highest_NQR_line_MHz": 5.52}}}, "structure": {"cell": {"a": 10.99, "b": 4.675, "c": 11.342, "beta": 118.71}, "sites": [["La", "4i", 0.0811, 0, 0.39], ["La", "4i", 0.3039, 0, 0.8331], ["Ag", "4i", 0.3893, 0, 0.1553], ["Ga", "4i", 0.0699, 0, 0.9386], ["Ga", "4i", 0.3749, 0, 0.3942]], "relaxed_in": "r²SCAN", "starting_structure": "a calculated one from the Alexandria database"}, "ground_state": {"method": "r²SCAN", "program": "dft", "energy_above_hull_meV_per_atom": 30, "magnetic_order": "none"}, "notes_on_the_results": {"notes": ["By Löwdin's projections, Ga1's p orbital along the axis of Vzz holds 0.82 electrons, and the two across it 0.85 each on average; Ga2's p orbital along the axis of Vzz holds 0.87 electrons, and the two across it 0.81 each on average. These counts move charge from anions to cations, so they compare only between sites with like neighbours, and to about 0.03 electron. In our tests an imbalance of under 0.2 electron followed the gradient poorly.", "At La1, La2 and Ag, a coarser mesh of k-points may change the gradient by up to a quarter, or by 0.04 × 10²¹ V/m² where it is small."]}, "run_times": {"this_property": ["r²SCAN single point with electric field gradients, 2 runs (10 atoms): 35 s (882 k-points) and 62 s (1,620 k-points) on 16 vCPUs (AMD EPYC).", "r²SCAN single point (10 atoms, 450 k-points): 27 s on 16 vCPUs (AMD EPYC).", "Together these used 33 vCPU-minutes."]}}